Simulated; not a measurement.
{"property": "migration barrier, by several methods", "host": "ZrO2", "host_structure": "monoclinic", "defect": "interstitial Ni", "charge": 2, "unpaired_electrons": 0, "definition": "The highest point of the lowest path that was found on which the guest can travel without end in at least one direction, counted from the defect's lowest form (a form is a relaxed local minimum), at a fixed charge and spin. As for diffusion in equilibrium, the path needn't pass through that form, though a guest that starts there has to get out of it first. The guest may take a host atom's site while that atom stays beside it (within 3.3 Å for the lowest form, unless the path has a lower one, and about 4.7 Å on the way, or 0.3 Å more in the larger cell). It leaves out the energy to form the defect, and any trapping at others. That path is r²SCAN's, for travel within the (1 0 0) plane. A rough first look in r²SCAN tried the charges +2, +1 and 0. This one was taken as the lowest of those over part of the gap. It needn't be the stable one at a given Fermi level.", "in_every_method": "The structures are r²SCAN's, in fixed supercells on the host's r²SCAN lattice, and the other methods' values are at those. A method shares the doubts of those that it builds on. There is no zero-point, thermal or spin–orbit term, and the two functionals have no added dispersion term. The values are for supercells with no spin polarisation, and a state with opposite moments on two parts of the defect can be lower. A charged cell has a uniform background, and no correction, which would nearly cancel in a barrier.", "check_against_measurements": "The only measured barriers of interstitials in oxides were of H, Li and He in TiO₂, SnO₂ and In₂O₃. The methods agreed far better with each other than with those. The search can miss a lower form or path, which no later method would mend, and a measured barrier can include trapping or be along a harder direction.", "methods": [{"method": "r²SCAN", "program": "dft", "how": "Plane-wave PAW DFT, on the host's r²SCAN lattice, with the supercell fixed and all atoms free. Forms were relaxed from many starts and joined by climbing-image elastic bands, in r²SCAN at 420 eV, in 96 sites with one mean-value k-point. The search then went on from its low forms and hops in 240 sites with the Γ point. In all it took 295 relaxations and 218 bands in r²SCAN. r²SCAN's barrier is from single points on the deciding structures, at 520 eV with one mean-value k-point. Those runs were made earlier, and aren't among the times below.", "known_error": "It missed 5 measured barriers in oxides by 0.42 eV on average (at worst 1.16 too low).", "doubts": ["Some of these results are doubtful; see the notes after them."], "barrier_eV": 3.71, "notes_on_the_results": {"doubts": ["At the highest saddle the closed shell isn't the lowest electronic state. With opposite spins free to part, and no net moment, a single point is lower in r²SCAN by 0.15 eV; in HSE06, on r²SCAN's structure in the smaller cell, by 0.20 eV; in HSE06, at its own highest saddle in the smaller cell, by 0.07 eV. In r²SCAN a state with two unpaired electrons is 0.15 eV lower than the closed shell. The barrier as calculated is the closed shell's, and so may be too high, though another hop, which wasn't tested, could limit its fall. That was in the earlier runs, in which HSE06 also relaxed the structures.", "If the spin changes on the way, to 2 unpaired electrons, the barrier in r²SCAN could be as low as 3.06 eV. The crossing between the spins wasn't calculated.", "If the spin changes on the way, to 2 unpaired electrons, the barrier in HSE06 could be as low as 2.79 eV. The crossing between the spins wasn't calculated. That was in the earlier runs, in which HSE06 also relaxed the structures."]}}, {"method": "HSE06", "program": "dft", "how": "r²SCAN's value, plus the change from r²SCAN to HSE06 in self-consistent single points, in 96 sites at 520 eV with one mean-value k-point.", "known_error": "It missed 5 measured barriers in oxides by 0.44 eV on average (at worst 1.17 too low).", "barrier_eV": 3.66}, {"method": "RPA+ on r²SCAN's orbitals", "program": "dft", "how": "r²SCAN's value, plus the change from r²SCAN to exact exchange with random-phase correlation and a local short-range correction, evaluated once on r²SCAN's orbitals. That is for the whole cell of 96 sites at 500 eV, without the cores' correlation, at the one k-point (½, ½, 0).", "known_error": "It missed 5 measured barriers in oxides by 0.47 eV on average (at worst 1.16 too low). Another k-point moved its change by up to 0.24 eV in a test with a small gap, and by 0.03 or less in four others.", "barrier_eV": 3.66, "each_run_with_its_scf": ["29.3 minutes on 32 vCPUs, with 25 GiB", "31.1 minutes on 32 vCPUs, with 25 GiB"]}, {"method": "RPA+ on HSE06's orbitals", "program": "dft", "how": "HSE06's value, plus the change from HSE06 to exact exchange with random-phase correlation and a local short-range correction, evaluated once on HSE06's orbitals. That is for the whole cell of 96 sites at 500 eV, without the cores' correlation, at the one k-point (½, ½, 0).", "known_error": "It missed 5 measured barriers in oxides by 0.47 eV on average (at worst 1.16 too low). Other k-points moved its change by up to 0.05 eV in five hops in Si and Ge.", "barrier_eV": 3.8, "each_run_with_its_scf": ["34.9 minutes on 32 vCPUs, with 38 GiB", "42.4 minutes on 32 vCPUs, with 38 GiB"]}, {"method": "CCSD(T) embedded in RPA+", "program": "dft", "how": "The value in RPA+ on HSE06's orbitals, plus the change when coupled cluster with singles, doubles and perturbative triples replaces it for a region around the defect, in the same cell and at the same k-point. It keeps about 8 to 11 virtual natural orbitals for each occupied one, with an MP2 correction for more. The rest of the crystal stays in RPA+.", "known_error": "It missed 5 measured barriers in oxides by 0.46 eV on average (at worst 1.13 too low). A larger region or more virtual orbitals moved it by up to 0.03 eV in five simple closed-shell hops.", "why_null": "It wasn't run, since a region of whole shells, with all the nearest neighbours of the atoms that change, would have over about 48 occupied orbitals, the limit that was set for these machines' memory.", "barrier_eV": null}], "structures": {"about": "r²SCAN's places in the smaller cell, in Å, of the atoms near the change, at the minimum and then at the saddle, where like atoms are paired by nearness. The saddle needn't lie beside the minimum, so the arrows needn't show a single hop, and an atom's periodic image may be nearer to the guest than the place that is shown.", "unit_cell_ang": [[5.154, 0.0, 0.0], [0.0, 5.226, 0.0], [-0.872, 0.0, 5.259]], "supercell_ang": [[-1.744, 0.0, 10.518], [9.436, 0.0, 5.259], [-0.872, 10.451, 5.259]], "atoms": ["Ni 0.00 0.00 0.00 → -0.95 -1.31 -0.37", "Zr -1.30 -2.45 -1.09 → -0.43 -2.75 -2.43", "O -0.45 -1.61 0.79 → -0.63 -1.82 1.27", "O -2.85 -1.28 -0.05 → -2.71 -1.21 0.01", "O -0.01 -0.80 -1.67 → -0.02 -0.79 -1.83", "O 0.45 1.61 -0.79 → 0.51 1.73 -0.82", "O 0.01 0.80 1.67 → 0.05 0.87 1.86", "O -1.90 -3.89 -2.50 → -1.94 -4.01 -2.61", "O 0.47 -3.46 -0.81 → 0.57 -3.40 -0.82", "O 0.93 -4.36 -3.45 → 0.79 -4.21 -3.34", "O 0.37 -1.74 -4.37 → 0.30 -1.85 -4.22", "O -2.32 -3.94 0.12 → -2.43 -4.07 0.17", "O -2.33 -1.35 -2.69 → -2.23 -1.41 -2.85", "Zr -1.92 -0.21 1.66 → -1.77 -0.09 1.75", "Zr 1.92 0.21 -1.66 → 1.77 0.29 -1.53", "O 2.40 -1.27 -0.15 → 2.28 -1.25 -0.10", "O -2.40 1.28 0.15 → -2.33 1.31 0.15", "Zr 1.30 2.45 1.09 → 1.25 2.38 1.11", "Zr -0.80 -0.17 -3.71 → -0.83 -0.06 -3.82", "Zr 1.28 -2.85 1.09 → 1.26 -2.85 1.18", "O 2.86 1.28 0.05 → 2.84 1.28 0.11", "Zr -3.50 0.22 -1.50 → -3.44 0.21 -1.53", "O -1.46 -3.96 -5.12 → -1.49 -3.95 -5.14", "Zr -0.79 -5.46 -3.72 → -0.88 -5.57 -3.79", "Zr 2.11 -2.84 -4.17 → 2.24 -2.83 -4.23", "Zr -3.03 -2.83 -4.13 → -3.14 -2.83 -4.20", "Zr 1.67 -4.99 -1.54 → 1.72 -5.08 -1.49"]}, "run_times": ["r²SCAN single point, in the DFT code, 2 runs (97 atoms): 11 s each on 16 vCPUs (AMD EPYC).", "HSE06 single point, in the DFT code, 2 runs (97 atoms): 63 to 67 s each on 16 vCPUs (AMD EPYC).", "RPA+ single point on r²SCAN's orbitals, in the DFT code, 2 runs (97 atoms): 1,761 to 1,867 s each on 32 vCPUs (AMD EPYC).", "RPA+ single point on HSE06's orbitals, in the DFT code, 2 runs (97 atoms): 2,093 to 2,547 s each on 32 vCPUs (AMD EPYC)."]}